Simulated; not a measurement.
{"formula": "Na2NiIrO4", "space_group": "P2/m", "property": "altermagnetism and spin splitting", "method": {"name": "r²SCAN+U (U = 2.4 eV on Ni)", "program": "dft", "known_error": "Its classing of a given order agreed with a second analysis for all 137 antiferromagnets in our tests, so it is as sure as the calculated order and structure."}, "notes": ["These values belong to the calculated collinear order, which may well not be the real one, and another order would have others.", "The values leave out spin–orbit coupling.", "The remaining notes are on the crystal's structure and ground state.", "The magnetic orders were compared without spin–orbit coupling, which is strong on Ir, and can change which is lowest.", "r²SCAN+U can choose the wrong magnetic order, or give one to a crystal that really has none."], "caution": "The crystal's structure or ground state is in some doubt; see the notes after the results.", "structure": {"cell": {"a": 5.324, "b": 3.122, "c": 5.458, "beta": 109.41}, "sites": [["Na", "1a", 0, 0, 0], ["Na", "1e", 0.5, 0.5, 0], ["Ni", "1f", 0, 0.5, 0.5], ["Ir", "1g", 0.5, 0, 0.5], ["O", "2m", 0.2423, 0, 0.6981], ["O", "2n", 0.276, 0.5, 0.2977]], "relaxed_in": "r²SCAN+U (U = 2.4 eV on Ni)", "starting_structure": "a calculated one, made by putting other elements into a structure from the Materials Project or the Crystallography Open Database and relaxing it with the learned potential PET-OMat"}, "values": {"is_altermagnet": false, "largest_spin_moment_within_a_sphere_μB": 1.64}, "ground_state": {"method": "r²SCAN+U", "program": "dft", "energy_above_hull_meV_per_atom": 3, "magnetic_order": "antiferromagnetic"}, "notes_on_the_results": {"notes": ["In the calculated order, spins are opposed in half of the Ir–Ni pairs at 3.09 Å and in all of the Ir–Ir pairs at 3.12 Å. The real crystal's pattern can be another.", "It isn't an altermagnet, since a translation takes one spin's atoms to the other's, which makes the two spins' bands the same at every k-point. None of the orders that were searched is one.", "The remaining notes are on the crystal's structure and ground state.", "In its magnetic order, a distortion shifts atoms by up to 0.05 Å, which is averaged out in the structure that is given.", "The ground state's band edges weren't searched for again with spin–orbit coupling, so its gap with that may be too wide.", "The crystal has moments on Ir, which has no U, and in our tests on such compounds so narrow a gap in r²SCAN+U was typically a seventh of HSE06's."]}}